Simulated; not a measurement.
{"material": "amorphous Al₃O₃N", "defect": "F in place of O", "method": "These results are calculated by density functional theory, in the hybrid HSE06 unless a key names another functional. The film is modelled by 6 periodic cells, with no surface, which were chosen from 12 for a low energy and a wide gap. First the learned potential PET-MAD-S 1.6 quenched them from the melt at about 60 K/ps, with springs to keep hot anions from pairing. r²SCAN then aged each by keeping whichever of over 100 local disturbances lowered it, and r²SCAN+rVV10 relaxed it to zero stress. Plain r²SCAN then relaxed its atoms once more. Each site is a random O atom of a cell. The film only relaxes about the defect, and isn't melted or annealed with it, so an impurity that was there during growth may be bonded otherwise. Our plane-wave PAW DFT code relaxed each charge at fixed volume and spin, first in r²SCAN (500 eV) from distorted starts and from the neighbouring charges' structures, and then in HSE06 (450 eV) from the best of those, at the k-point (¼, ¼, ¼), with Γ too for the band edges. Spin–orbit coupling and zero-point motion are left out. Charged cells have Kumagai and Oba's correction, and vertical levels that of Gake et al., both in our own code, with the film's dielectric constants from perturbation theory in r²SCAN, at Γ in one to three of its cells.", "known_error": "In our tests, mostly on vacancies, H and main-group guests in oxides and nitrides, a site's thermodynamic level in HSE06 moved by 0.05 eV in VASP at the same structures (root mean square), by 0.2 in a cell four times as large, and by 0.2 with 60% more starts, which moved a mean of six sites by 0.1. Most hardly moved, and a few by 1 eV or more. Those starts moved HSE06's vertical levels by 0.4 eV, and formation energies in both HSE06 and r²SCAN by 0.2, apart from two sites in Si₃N₄. Where we compared them, HSE06's gaps of such cells lay from about 1.5 eV under measured ones (SiO₂ and AlN) to about 1 over (Nb₂O₅), so whether a level near an edge is in a real film's gap isn't settled.", "check_against_measurements": "We found no measured level of an identified defect in an amorphous nitride. In HSE06, eleven vertical levels in amorphous oxides were 0.9 eV from measured absorption, photoemission and detrapping energies (root mean square), which misses our bar of 0.6, though an absorption also has the attraction that these leave out. The error in a change was 1.2 eV, against 2.1 for predicting none. HSE06's thermodynamic levels in two silicate glasses failed against redox potentials in melts: under 80% of pairs were in order, and changes were worse than predicting none. A melt compensates each charge and these cells don't, and the errors follow the defect's charge, by about 1 eV for each unit.", "warnings": [], "definitions": "A level is the Fermi level at which two relaxed charges are equal in energy, whatever barrier lies between them. A vertical level keeps the atoms of its first charge, and has no attraction between electron and hole. Each method's edges are its own highest filled and lowest empty levels of the same cell with nothing added. They can be tail states, and they and the film's own traps can lie on the miscoordinated atoms that a fast quench leaves. U is the level at which a charge gains an electron less that at which it loses one. It is given only at sites where every carrier is on or beside the defect, so its mean needn't be the difference of the mean levels. A carrier counts as spread if under about half of it lies in a sphere of 15 atoms' volume. So small a cell can't hold a shallow, hydrogen-like state. A state with no unpaired electron is spin-restricted. Each method has its own state of each charge, which is the lowest that it found, except that one with a spread carrier has to be 0.7 eV lower to count, and one with a carrier trapped elsewhere 0.5 eV. Charges that weren't tried can be lower, as the film itself can trap further carriers. A bond is any contact within 0.45 Å of the covalent radii's sum that no third atom bridges at over 80°. Formation energies have the Fermi level at the method's own valence edge, and exchange atoms with F₂ molecules and O₂ molecules. They leave out what the glass itself gained, where undoing the defect shows a gain.", "charges_tried": ["+1", "0", "−1"], "sites": 6, "levels": [{"charges": "+1/0", "above_valence_edge_in_hse06_ev": {"mean": 4.34, "standard_deviation": 0.54, "sites": 6}, "below_conduction_edge_in_hse06_ev": {"mean": 0.23, "standard_deviation": 0.52, "sites": 6}, "above_valence_edge_by_site_in_hse06_ev": [4.8, 3.68, 5.05, 3.92, 4.55, 4.02], "above_valence_edge_where_all_carriers_are_on_or_beside_the_defect_in_hse06_ev": {"mean": 4.32, "standard_deviation": 0.42, "sites": 4}, "above_valence_edge_in_r2scan_ev": {"mean": 3.59, "standard_deviation": 0.52, "sites": 6}, "notes_on_hse06": ["At 4 of the 6 sites it lies above the conduction edge, so charge 0 is at best metastable.", "At 4 of the 6 sites the spin changes on the atoms beside the F, and hardly on the F itself.", "At 2 of the 6 sites a carrier lies mainly on the film's atoms beyond the defect's first neighbours at charge 0, in a trap that the film has anyway or that the defect made."]}, {"charges": "0/−1", "above_valence_edge_in_hse06_ev": {"mean": 3.41, "standard_deviation": 0.32, "sites": 6}, "below_conduction_edge_in_hse06_ev": {"mean": 1.16, "standard_deviation": 0.57, "sites": 6}, "above_valence_edge_by_site_in_hse06_ev": [3.3, 3.56, 3.24, 3.55, 2.95, 3.87], "above_valence_edge_where_all_carriers_are_on_or_beside_the_defect_in_hse06_ev": {"mean": 3.59, "standard_deviation": 0.4, "sites": 2}, "above_valence_edge_in_r2scan_ev": {"mean": 2.82, "standard_deviation": 0.32, "sites": 6}, "notes_on_hse06": ["At 2 of the 6 sites the spin changes on the atoms beside the F, and hardly on the F itself.", "At 2 of the 6 sites a carrier lies mainly on the film's atoms beyond the defect's first neighbours at charge 0 and −1, in a trap that the film has anyway or that the defect made.", "At 2 of the 6 sites a carrier lies mainly on the film's atoms beyond the defect's first neighbours at charge −1, in a trap that the film has anyway or that the defect made."]}, {"charges": "+1/−1", "above_valence_edge_in_hse06_ev": {"mean": 3.88, "standard_deviation": 0.2, "sites": 6}, "below_conduction_edge_in_hse06_ev": {"mean": 0.69, "standard_deviation": 0.38, "sites": 6}, "above_valence_edge_by_site_in_hse06_ev": [4.05, 3.62, 4.15, 3.74, 3.75, 3.95], "above_valence_edge_where_all_carriers_are_on_or_beside_the_defect_in_hse06_ev": {"mean": 4.0, "standard_deviation": 0.08, "sites": 2}, "above_valence_edge_in_r2scan_ev": {"mean": 3.21, "standard_deviation": 0.19, "sites": 6}, "notes_on_hse06": ["At 4 of the 6 sites a carrier lies mainly on the film's atoms beyond the defect's first neighbours at charge −1, in a trap that the film has anyway or that the defect made."]}], "vertical_levels": [{"from_charge": "0", "to_charge": "+1", "above_valence_edge_in_hse06_ev": {"mean": 1.85, "standard_deviation": 0.44, "sites": 3}, "below_conduction_edge_in_hse06_ev": {"mean": 2.74, "standard_deviation": 0.44, "sites": 3}, "above_valence_edge_by_site_in_hse06_ev": [1.61, null, null, 2.36, 1.59, null], "notes_on_hse06": ["At 3 of the 6 sites there is no value, as a carrier lay away from the defect, the orbital nearest the gap wasn't the defect's, the changed state wasn't found on it, or a calculation failed. The mean leaves such sites out."]}, {"from_charge": "−1", "to_charge": "0", "above_valence_edge_in_hse06_ev": {"mean": 1.91, "sites": 1}, "below_conduction_edge_in_hse06_ev": {"mean": 2.05, "sites": 1}, "above_valence_edge_by_site_in_hse06_ev": [null, null, null, null, null, 1.91], "notes_on_hse06": ["At 5 of the 6 sites there is no value, as a carrier lay away from the defect, the orbital nearest the gap wasn't the defect's, the changed state wasn't found on it, or a calculation failed. The mean leaves such sites out."]}], "u_by_charge_in_hse06_ev": {"0": {"mean": -0.82, "standard_deviation": 0.95, "sites": 2}}, "states_in_hse06": [{"charge": "+1", "sites_where_it_is_the_lowest_of_the_charges_tried_somewhere_in_the_gap": 6, "sites_by_unpaired_electrons": {"0": 6}, "bonds_of_the_added_F": {"Al": {"mean_number": 2.3, "mean_length_angstrom": 1.87}}, "formation_energy_in_hse06_ev": {"mean": -2.19, "standard_deviation": 0.79, "sites": 6}, "formation_energy_in_r2scan_ev": {"mean": -1.45, "standard_deviation": 0.76, "sites": 6}}, {"charge": "0", "sites_by_where_its_carriers_lie": {"on or beside the defect": 4, "some trapped elsewhere in the film": 2}, "sites_where_it_is_the_lowest_of_the_charges_tried_somewhere_in_the_gap": 0, "sites_by_unpaired_electrons": {"1": 6}, "sites_by_element_with_most_spin": {"Al": 6}, "the_guests_spin_and_bonds_are_of": "the 4 of these sites with no carrier elsewhere", "spin_on_the_added_F_where_the_state_has_unpaired_electrons": {"mean": 0.08, "standard_deviation": 0.02, "sites": 4}, "bonds_of_the_added_F": {"Al": {"mean_number": 2.5, "mean_length_angstrom": 1.92}}, "formation_energy_in_hse06_ev": {"mean": 2.14, "standard_deviation": 0.57, "sites": 6}, "formation_energy_in_r2scan_ev": {"mean": 2.14, "standard_deviation": 0.57, "sites": 6}}, {"charge": "−1", "sites_by_where_its_carriers_lie": {"some trapped elsewhere in the film": 4, "on or beside the defect": 2}, "sites_where_it_is_the_lowest_of_the_charges_tried_somewhere_in_the_gap": 6, "sites_by_unpaired_electrons": {"0": 6}, "the_guests_spin_and_bonds_are_of": "the 2 of these sites with no carrier elsewhere", "bonds_of_the_added_F": {"Al": {"mean_number": 2.0, "mean_length_angstrom": 1.84}}, "formation_energy_in_hse06_ev": {"mean": 5.56, "standard_deviation": 0.71, "sites": 6}, "formation_energy_in_r2scan_ev": {"mean": 4.96, "standard_deviation": 0.71, "sites": 6}}], "film": {"cells": 6, "atoms_in_a_cell": {"Al": 48, "N": 16, "O": 48}, "atoms_of_all_its_cells_by_number_of_bonds_in_r2scan": {"Al": {"4": 186, "5": 93, "6": 9}, "N": {"3": 4, "4": 92}, "O": {"2": 8, "3": 255, "4": 25}}, "density_in_r2scan_rvv10_g_per_cm3": 3.16, "static_dielectric_constant_in_r2scan": 9.03, "electronic_dielectric_constant_in_r2scan": 3.19, "gap_in_hse06_ev": 4.57, "gap_in_r2scan_ev": 3.68, "cells_found_to_trap_one_hole_stably_with_nothing_added_in_hse06": "6 of 6", "level_of_that_hole_above_valence_edge_in_hse06_ev": {"mean": 0.97, "standard_deviation": 0.38, "sites": 6}, "cells_found_to_trap_one_electron_stably_with_nothing_added_in_hse06": "0 of 6"}, "run_times": ["a batch of r²SCAN relaxations in our DFT code, 86 runs (112 atoms): 11 to 631 s each on 16 vCPUs (AMD EPYC).", "a batch of r²SCAN single points in our DFT code, 6 runs (112 atoms): 9 to 14 s each on 16 vCPUs (AMD EPYC).", "a batch of HSE06 relaxations in our DFT code, 32 runs (2 to 112 atoms): 12 to 849 s each on 16 vCPUs (AMD EPYC).", "a batch of HSE06 single points in our DFT code, 10 runs (112 atoms): 21 to 160 s each on 16 vCPUs (AMD EPYC)."]}